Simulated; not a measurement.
{"formula": "RhGeSbO6", "space_group": "P-31c", "property": "large polarons", "method": {"name": "r²SCAN, by Fröhlich's model and Feynman's solution of it, from the band masses, the Born charges and the vibrations at Γ", "program": "dft", "known_error": "In our tests on six simple semiconductors and halides, the electrons' coupling lay within 20% of the value that follows from measurements in five (listed by Devreese, arXiv:cond-mat/0004497) and was half of it in CuCl (whose measured phonon we took from memory), and holes, edges of d or f bands and compounds of Pb, Bi or Po weren't tested."}, "notes": ["Spin–orbit coupling is left out. Where an edge is made of the levels of Sb, other than s levels, it can change that carrier's mass severalfold, and the other values change with the mass.", "Masses are in electron masses, at the polar phonons' energy from each band edge, and α is the Fröhlich coupling. The model leaves out short-range forces, which can trap a carrier whatever its α.", "Here k is in the reciprocal vectors of the cell that is given.", "The remaining notes are on the crystal's structure and ground state.", "In our tests on compounds of Rh, Ir, Pd, Pt or Au with oxygen or a halogen, the gap in r²SCAN was typically 30 to 50% narrower than HSE06's, which may itself be too wide."], "caution": "Some of these results are doubtful; see the notes after them.", "structure": {"cell": {"a": 5.024, "c": 8.596}, "sites": [["Rh", "2b", 0, 0, 0], ["Ge", "2c", "1/3", "2/3", 0.25], ["Sb", "2d", "2/3", "1/3", 0.25], ["O", "12i", 0.0133, 0.3553, 0.1297]], "relaxed_in": "r²SCAN", "starting_structure": "a calculated one from the Alexandria database"}, "values": {"electron_frohlich_coupling": 1.3, "electron_polaron_binding_meV": 106, "electron_polaron_mass_m_e": 1.7, "hole_frohlich_coupling": 1.69, "hole_polaron_binding_meV": 139, "hole_polaron_mass_m_e": 4.1, "mean_longitudinal_polar_phonon_meV": 81}, "ground_state": {"method": "r²SCAN", "program": "dft", "energy_above_hull_meV_per_atom": 93, "magnetic_order": "none"}, "notes_on_the_results": {"notes": ["ε∞ is 5.93 and ε₀ is 11.2, and 1/ε∞ − 1/ε₀, as a mean over directions, is 0.0792. The longitudinal polar modes that screen most lie between 67 and 90 meV.", "Electrons, at M: the conductivity mass is 1.2, and α uses ⟨√m⟩² = 1.6. Summed over the polar modes, α is 1.30, and with a mean phonon of 81 meV the length √(ħ/2mω) is 5.5 Å. That is only a few atomic spacings, so the model's values are rough. The polaron is bound by 106 meV, and its mass is 1.7. With the band's anisotropy, the coupling adds to the polaron's mass, to first order, as α = 1.73 would in a round band. By direction and band, the masses run from about 0.61 to 13 or more, so one mass stands for them only roughly.", "Holes, at a point near k = (0.66, −0.33, 0.13): the conductivity mass is 2.9, and α uses ⟨√m⟩² = 2.7. Summed over the polar modes, α is 1.69, and with a mean phonon of 81 meV the length √(ħ/2mω) is 4.2 Å. The polaron is bound by 139 meV, and its mass is 4.1. So heavy a carrier, with so short a length, may really be a small polaron, which this model doesn't describe.", "Each band within 0.12 eV of an edge is calculated out to 0.4 Å⁻¹ from it, and interpolated smoothly between the calculated directions. The conductivity mass is from the carriers' mean squared speed in those bands, by Boltzmann's weights. Their kT is set to two fifths of the phonons' energy, so that a parabolic band's current would be carried at that energy.", "For the coupling and the range of masses, a band is taken as a parabola in each direction, which understates α and the polaron's mass where it flattens further out. Where it doesn't reach the phonons' energy, the parabola is fitted where it comes nearest to that, and is rough. In the coupling, a split-off band counts by its Boltzmann factor at 300 K, or is left out if it's over 0.04 eV away and flat in some direction. A polaron's mass is the conductivity mass times the factor that Feynman's whole solution gives for the ellipsoid that best fits its band.", "With so narrow a calculated gap, ε∞ and a light band's mass can be far off, and the polarons' values with them."]}, "run_times": {"this_property": ["r²SCAN DFPT Γ-point phonons, permittivity and Born charges with their ground state (18 atoms, 144 k-points, further k-points of its own for the field's response): 80 s on 16 vCPUs (Intel Xeon).", "r²SCAN single point with band energies, 2 runs (18 atoms, 75 k-points): 12 s (bands at 98 k-points) and 14 s (bands at 196 k-points) on 16 vCPUs (Intel Xeon).", "r²SCAN single point with band energies (18 atoms, 75 k-points, bands at 1 k-point): 10 s on 4 vCPUs (Intel Xeon).", "r²SCAN single point with band energies (18 atoms, 75 k-points, bands at 169 k-points): 57 s on 4 vCPUs (Intel Xeon).", "Together these used 33 vCPU-minutes."]}}